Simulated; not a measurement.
{"material": "Pm-3m NiAl(110) on Im-3m K(110)", "family": "joints between two conductors", "design": {"substrate": "K", "film": "NiAl", "fit": 1}, "method": "One abrupt interface between two stoichiometric slabs in vacuum, at 0 K, with the film strained to the substrate. Indices are on the axes of each space group's standard setting. Each crystal was relaxed beforehand in r²SCAN+rVV10 in VASP. The learned potential PET-MAD ranked its faces and endings, and with D3 chose the arrangement, and but for magnetic metals and some other magnets set the film's thinning and inner displacements and each slab's far face, which DFT holds as they are. r²SCAN+rVV10 in our DFT code (PAW, 480 eV, dipole correction) relaxed up to 6 Å on each side of the interface, and the same atoms of each slab alone, for up to three pairs of endings. The values are those of the pair with the highest work of separation less the cost of its two cuts, which is the potential's less what the bare slabs gain in DFT.", "check_against_measurements": {"summary": "The works were compared with published values for 30 pairs. The 6 pairs of solid elements, whose values rest on estimated surface energies, were 0.27 J/m² off (root mean square), but the 24 of a metal on a carbide, nitride or boride, mostly measured as liquid drops and then raised by 28% (the median by which the solid metals' calculated surface energies exceed their liquids' measured surface tensions), were 1.3 J/m² too high on average, and their differences hardly beat predicting none (1.15 against 1.26 J/m²). The work functions of 41 faces, nearly all of elements, were 0.31 eV off, and 0.11 eV too low on average. Works between other compounds, and the distance, are unchecked. About a fifth of the library was added after this comparison: most of its magnets, ordered alloys and semimetals, every crystal of over 24 atoms, and those with Pr, Nd or a noble gas.", "properties": {"work of separation": {"bar": "missed, with an error in a change of 1.18 J/m², against a bar of 0.45 and 1.44 for predicting no change", "least_change_taken_as_resolved": "1.45 J/m²"}, "contact potential": {"bar": "missed, with an error in a change of 0.41 eV, against a bar of 0.30 and 0.82 for predicting no change", "least_change_taken_as_resolved": "0.45 eV"}}}, "warnings": ["Nothing tests how far the two crystals would react in time, or whether this interface could be grown. Other faces, endings or oxygen contents can give very different values."], "caution": "Some of these results are doubtful; see the notes after them.", "substrate": {"formula": "K", "space_group": "Im-3m", "lattice_lengths_A": [5.304, 5.304, 5.304], "face": "(110)", "cells_in_the_ending": 1, "outer_planes_before_relaxing": "K, K at 3.8 Å", "bare_work_function_eV": 2.43}, "film": {"formula": "NiAl", "space_group": "Pm-3m", "lattice_lengths_A": [2.857, 2.857, 2.857], "face": "(110)", "cells_in_the_ending": 1, "outer_planes_before_relaxing": "NiAl, NiAl at 2.0 Å", "on_the_relaxed_bare_face": "each element's outermost atom lies at a depth of 0.0 Å for Al and 0.3 Å for Ni", "note": "The lattice lengths are the unstrained crystal's, and the bare levels the strained film's.", "bare_work_function_eV": 4.81}, "fit": "11 cells of NiAl(110) on 6 of K(110), with [1-13] along [1-1-1], in 119.4 Å² and 156 atoms; the film is strained by −3.1% and −3.1% in the plane and +1.8% along its normal", "values": {"work_of_separation_J_per_m2": 1.01, "shortest_distance_across_A": 3.11, "contact_potential_eV": 2.38}, "standard_errors": {}, "definitions": {"work_of_separation_J_per_m2": "The energy to part the interface into two relaxed slabs, with the film still strained.", "shortest_distance_across_A": "The shortest distance between an atom of the substrate and one of the film.", "contact_potential_eV": "The film's work function less the substrate's, on the bare faces that join."}, "search": ["the learned potential PET-MAD, with D3's dispersion, relaxed 32 placings, and has a work of separation of 0.96 J/m² for this one", "NiAl ends, before relaxing and in one cell of its face, in NiAl, NiAl at 2.0 Å"], "other_endings": [], "bonding": "shortest distance across 3.11 Å (Ni–K, the film's atom first); contacts within 1.17 times their covalent radii and 0.7 Å of both atoms' shortest: Ni–K 9.2 per nm² at 3.11–3.78 Å, Al–K 8.4 per nm² at 3.29–3.76 Å", "structure": {"cell_A": [[-9.187, 0.0, 0.0], [0.0, -12.992, 0.0], [0.0, 0.0, 38.4]], "symbols": "K K K K K K K K K K K K K K K K K K K K K K K K Ni Al Ni Al Ni Al Ni Al Ni Al Ni Al Ni Al Ni Al Ni Al Ni Al Ni Al Ni Al Ni Al Ni Al Ni Al Ni Al Ni Al Ni Al Ni Al Ni Al Ni Al Ni Al Ni Al Ni Al Ni Al Ni Al Ni Al Ni Al Ni Al Ni Al Ni Al Ni Al Ni Al Ni Al Ni Al Ni Al Ni Al Ni Al Ni Al Ni Al Ni Al Ni Al Ni Al Ni Al Ni Al Ni Al Ni Al Ni Al Ni Al Ni Al Ni Al Ni Al Ni Al Ni Al Ni Al Ni Al Ni Al Ni Al Ni Al Ni Al Ni Al Ni Al Ni Al Ni Al Ni Al Ni Al", "substrate_atoms": 24, "positions_from_the_learned_potential_A": [[-4.59, -6.5, 6.87], [-6.12, -8.66, 10.62], [-4.45, -6.49, 14.48], [-5.64, -9.6, 18.21], [-6.12, -2.17, 6.87], [-7.66, -4.33, 10.62], [-6.54, -2.08, 14.45], [-6.56, -5.29, 18.21], [-9.19, -6.5, 6.87], [-1.53, -8.66, 10.62], [-9.12, -6.3, 14.28], [-1.1, -8.22, 18.17], [-1.53, -2.17, 6.87], [-3.06, -4.33, 10.62], [-1.88, -2.09, 14.25], [-2.12, -4.12, 18.21], [-3.06, -10.83, 6.87], [-4.59, -12.99, 10.62], [-3.1, -10.83, 14.47], [-4.58, -0.68, 18.23], [-7.65, -10.83, 6.87], [0.0, -12.99, 10.62], [-7.77, -10.62, 14.29], [-0.14, -12.58, 18.14], [-8.4, -4.73, 31.34], [-7.99, -2.36, 31.53], [-0.05, -2.96, 29.34], [-7.15, -4.14, 29.39], [-8.4, -4.73, 27.34], [-7.99, -2.37, 27.33], [-0.05, -2.96, 25.28], [-7.15, -4.14, 25.3], [-8.41, -4.74, 23.29], [-7.99, -2.37, 23.22], [-0.07, -2.97, 21.22], [-7.16, -4.12, 21.22], [-6.73, -8.27, 31.34], [-6.32, -5.91, 31.53], [-7.57, -6.5, 29.34], [-5.48, -7.68, 29.39], [-6.73, -8.27, 27.34], [-6.32, -5.91, 27.33], [-7.57, -6.5, 25.28], [-5.48, -7.68, 25.29], [-6.73, -8.28, 23.28], [-6.32, -5.92, 23.23], [-7.57, -6.5, 21.22], [-5.48, -7.67, 21.16], [-7.57, -0.0, 31.34], [-7.15, -10.63, 31.53], [-8.41, -11.23, 29.34], [-6.32, -12.41, 29.39], [-7.57, -0.0, 27.34], [-7.15, -10.64, 27.33], [-8.4, -11.23, 25.28], [-6.31, -12.41, 25.3], [-7.56, -0.0, 23.3], [-7.16, -10.64, 23.22], [-8.4, -11.23, 21.21], [-6.32, -12.4, 21.13], [-5.9, -3.55, 31.34], [-5.48, -1.18, 31.53], [-6.73, -1.78, 29.34], [-4.65, -2.96, 29.39], [-5.9, -3.55, 27.34], [-5.48, -1.19, 27.33], [-6.73, -1.78, 25.28], [-4.64, -2.96, 25.3], [-5.89, -3.55, 23.29], [-5.49, -1.19, 23.23], [-6.72, -1.77, 21.22], [-4.64, -2.96, 21.12], [-4.23, -7.09, 31.34], [-3.81, -4.73, 31.53], [-5.06, -5.32, 29.34], [-2.98, -6.5, 29.39], [-4.23, -7.09, 27.34], [-3.81, -4.73, 27.33], [-5.06, -5.32, 25.28], [-2.98, -6.5, 25.29], [-4.22, -7.09, 23.28], [-3.81, -4.73, 23.23], [-5.06, -5.31, 21.23], [-2.98, -6.5, 21.11], [-5.06, -11.81, 31.34], [-4.65, -9.45, 31.53], [-5.9, -10.04, 29.34], [-3.81, -11.23, 29.39], [-5.06, -11.82, 27.34], [-4.65, -9.45, 27.33], [-5.9, -10.04, 25.28], [-3.81, -11.23, 25.29], [-5.06, -11.82, 23.27], [-4.64, -9.46, 23.22], [-5.89, -10.04, 21.26], [-3.8, -11.23, 21.12], [-3.39, -2.37, 31.34], [-2.98, -0.0, 31.53], [-4.23, -0.6, 29.34], [-2.14, -1.78, 29.39], [-3.39, -2.37, 27.34], [-2.98, -0.01, 27.33], [-4.23, -0.6, 25.28], [-2.14, -1.78, 25.3], [-3.39, -2.37, 23.27], [-2.97, -0.0, 23.23], [-4.23, -0.59, 21.27], [-2.14, -1.78, 21.12], [-1.72, -5.91, 31.34], [-1.31, -3.55, 31.53], [-2.56, -4.14, 29.34], [-0.47, -5.32, 29.39], [-1.72, -5.91, 27.34], [-1.31, -3.55, 27.33], [-2.56, -4.14, 25.28], [-0.47, -5.32, 25.3], [-1.72, -5.91, 23.27], [-1.3, -3.55, 23.23], [-2.56, -4.14, 21.26], [-0.46, -5.33, 21.13], [-2.56, -10.63, 31.34], [-2.14, -8.27, 31.53], [-3.39, -8.86, 29.34], [-1.31, -10.04, 29.39], [-2.56, -10.63, 27.34], [-2.14, -8.27, 27.33], [-3.39, -8.86, 25.28], [-1.31, -10.05, 25.29], [-2.56, -10.64, 23.28], [-2.15, -8.28, 23.22], [-3.39, -8.87, 21.22], [-1.31, -10.06, 21.15], [-0.89, -1.18, 31.34], [-0.47, -11.81, 31.53], [-1.72, -12.41, 29.34], [-8.82, -0.6, 29.39], [-0.89, -1.19, 27.34], [-0.47, -11.82, 27.33], [-1.72, -12.41, 25.28], [-8.82, -0.6, 25.3], [-0.89, -1.19, 23.3], [-0.47, -11.82, 23.22], [-1.72, -12.42, 21.23], [-8.81, -0.61, 21.22], [-0.05, -9.45, 31.34], [-8.82, -7.09, 31.53], [-0.89, -7.68, 29.34], [-7.99, -8.86, 29.39], [-0.05, -9.45, 27.34], [-8.82, -7.09, 27.33], [-0.89, -7.68, 25.28], [-7.99, -8.86, 25.29], [-0.05, -9.45, 23.28], [-8.82, -7.09, 23.23], [-0.89, -7.69, 21.25], [-7.98, -8.86, 21.12]], "relaxed_positions_A": [[-4.59, -6.5, 6.87], [-6.12, -8.66, 10.62], [-4.45, -6.46, 14.35], [-5.62, -9.61, 18.22], [-6.12, -2.17, 6.87], [-7.66, -4.33, 10.62], [-6.47, -2.13, 14.38], [-6.46, -5.35, 18.22], [-9.19, -6.5, 6.87], [-1.53, -8.66, 10.62], [-9.1, -6.34, 14.25], [-1.24, -8.18, 18.2], [-1.53, -2.17, 6.87], [-3.06, -4.33, 10.62], [-1.85, -2.07, 14.23], [-1.96, -4.0, 18.23], [-3.06, -10.83, 6.87], [-4.59, -12.99, 10.62], [-3.11, -10.81, 14.4], [-4.72, -0.74, 18.22], [-7.65, -10.83, 6.87], [0.0, -12.99, 10.62], [-7.72, -10.68, 14.24], [-0.3, -12.45, 18.18], [-8.4, -4.73, 31.39], [-7.98, -2.37, 31.57], [-0.05, -2.96, 29.39], [-7.15, -4.14, 29.43], [-8.4, -4.73, 27.38], [-7.98, -2.37, 27.37], [-0.05, -2.96, 25.3], [-7.15, -4.14, 25.32], [-8.41, -4.74, 23.27], [-7.98, -2.37, 23.24], [-0.07, -2.97, 21.26], [-7.16, -4.12, 21.19], [-6.73, -8.27, 31.39], [-6.31, -5.91, 31.57], [-7.57, -6.5, 29.39], [-5.48, -7.68, 29.43], [-6.73, -8.27, 27.38], [-6.31, -5.91, 27.37], [-7.57, -6.5, 25.3], [-5.48, -7.68, 25.31], [-6.73, -8.28, 23.25], [-6.31, -5.91, 23.24], [-7.56, -6.5, 21.25], [-5.47, -7.67, 21.14], [-7.57, -0.01, 31.39], [-7.15, -10.63, 31.57], [-8.4, -11.23, 29.39], [-6.31, -12.41, 29.43], [-7.57, -0.01, 27.38], [-7.15, -10.64, 27.37], [-8.4, -11.23, 25.29], [-6.31, -12.41, 25.32], [-7.56, -0.0, 23.27], [-7.15, -10.64, 23.24], [-8.4, -11.23, 21.25], [-6.32, -12.4, 21.11], [-5.9, -3.55, 31.39], [-5.48, -1.19, 31.57], [-6.73, -1.78, 29.39], [-4.64, -2.96, 29.43], [-5.9, -3.55, 27.38], [-5.48, -1.19, 27.37], [-6.73, -1.78, 25.3], [-4.64, -2.96, 25.32], [-5.89, -3.55, 23.27], [-5.48, -1.19, 23.25], [-6.71, -1.77, 21.26], [-4.64, -2.97, 21.1], [-4.22, -7.09, 31.39], [-3.81, -4.73, 31.57], [-5.06, -5.32, 29.39], [-2.97, -6.5, 29.43], [-4.22, -7.09, 27.38], [-3.81, -4.73, 27.37], [-5.06, -5.32, 25.3], [-2.97, -6.5, 25.32], [-4.22, -7.09, 23.26], [-3.81, -4.73, 23.25], [-5.06, -5.31, 21.27], [-2.98, -6.5, 21.09], [-5.06, -11.82, 31.39], [-4.64, -9.45, 31.57], [-5.9, -10.05, 29.39], [-3.81, -11.23, 29.43], [-5.06, -11.82, 27.38], [-4.64, -9.46, 27.37], [-5.89, -10.04, 25.29], [-3.81, -11.23, 25.31], [-5.06, -11.81, 23.26], [-4.64, -9.45, 23.24], [-5.89, -10.04, 21.29], [-3.8, -11.23, 21.09], [-3.39, -2.37, 31.39], [-2.97, -0.0, 31.57], [-4.23, -0.6, 29.39], [-2.14, -1.78, 29.43], [-3.39, -2.37, 27.38], [-2.97, -0.01, 27.37], [-4.22, -0.6, 25.3], [-2.14, -1.78, 25.32], [-3.39, -2.37, 23.26], [-2.97, -0.0, 23.24], [-4.22, -0.59, 21.29], [-2.14, -1.77, 21.1], [-1.72, -5.91, 31.39], [-1.3, -3.55, 31.57], [-2.56, -4.14, 29.39], [-0.47, -5.32, 29.43], [-1.72, -5.91, 27.38], [-1.3, -3.55, 27.37], [-2.56, -4.14, 25.3], [-0.47, -5.32, 25.32], [-1.72, -5.92, 23.26], [-1.3, -3.55, 23.25], [-2.55, -4.14, 21.29], [-0.46, -5.34, 21.12], [-2.55, -10.64, 31.39], [-2.14, -8.27, 31.57], [-3.39, -8.87, 29.39], [-1.3, -10.05, 29.43], [-2.55, -10.64, 27.38], [-2.14, -8.27, 27.37], [-3.39, -8.86, 25.29], [-1.3, -10.05, 25.31], [-2.56, -10.64, 23.26], [-2.14, -8.28, 23.23], [-3.39, -8.87, 21.24], [-1.3, -10.06, 21.13], [-0.88, -1.19, 31.39], [-0.47, -11.82, 31.57], [-1.72, -12.41, 29.39], [-8.82, -0.6, 29.43], [-0.88, -1.19, 27.38], [-0.47, -11.82, 27.37], [-1.72, -12.41, 25.3], [-8.82, -0.6, 25.32], [-0.89, -1.19, 23.27], [-0.47, -11.82, 23.23], [-1.72, -12.42, 21.26], [-8.81, -0.62, 21.18], [-0.05, -9.45, 31.39], [-8.82, -7.09, 31.57], [-0.88, -7.68, 29.39], [-7.98, -8.87, 29.43], [-0.05, -9.46, 27.38], [-8.82, -7.09, 27.37], [-0.89, -7.69, 25.29], [-7.98, -8.86, 25.31], [-0.05, -9.45, 23.25], [-8.81, -7.09, 23.24], [-0.89, -7.69, 21.28], [-7.98, -8.86, 21.09]], "largest_force_eV_per_A": 0.043}, "notes_on_the_results": {"warnings": ["The joined cell has rearranged, moving an atom of K in K by 1.6 Å, and another search could end elsewhere."]}, "run_times": ["structure search with the learned potential PET-MAD and D3 (156 atoms): 191 s on 16 vCPUs (Intel Xeon).", "r²SCAN+rVV10 relaxation of a slab in our DFT code (156 atoms): 2,201 s on 16 vCPUs (Intel Xeon).", "r²SCAN+rVV10 single point of a slab in our DFT code (156 atoms): 2,027 s on 60 vCPUs (Intel Xeon).", "r²SCAN+rVV10 relaxation of a slab in our DFT code (24 atoms): 154 s on 16 vCPUs (Intel Xeon).", "r²SCAN+rVV10 single point of a slab in our DFT code (24 atoms): 116 s on 16 vCPUs (Intel Xeon).", "r²SCAN+rVV10 relaxation of a slab in our DFT code (132 atoms): 337 s on 16 vCPUs (Intel Xeon).", "r²SCAN+rVV10 single point of a slab in our DFT code (132 atoms): 268 s on 16 vCPUs (Intel Xeon).", "a step, with no result as it stopped with an error, 2 runs: 475 to 498 s each on 16 vCPUs (Intel Xeon)."]}